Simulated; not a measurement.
{"formula": "ZrNi2Ga2", "space_group": "P4/nmm", "property": "magnetic ground state among collinear orders", "method": {"name": "r²SCAN", "program": "dft", "known_error": "On metals of V to Ni other than oxides and halides in our tests, it told rightly whether a magnet has a net moment or is an antiferromagnet in 82 of 96, made strong magnets' net moments 14% too large on average, and gave moments to 13 of 22 that have no magnetic order. Its competing phases and elements may have used any of our builds. Put on one zero, their energies agreed within 0.13 meV per atom in nine of ten, but about one magnetic run in fifty ended in another state."}, "notes": ["The moments are spins alone, and a site's is that within a sphere whose radius is about 0.4 of its atom's shortest bond.", "A label such as Ni1 counts that element's sites, in the structure's order.", "The polarisation is averaged over about 0.1 eV.", "Moments that are too large can reverse the polarisation's sign, as they do in iron.", "In our tests r²SCAN made most magnetic metals' net moments too large, a few by over half. A weak moment can be several times too large, and even a large one may not be real."], "caution": "Some of these results are doubtful; see the notes after them.", "values": {"magnetic_order": "ferromagnetic", "kind_of_order_is_decided_in_this_method": false, "net_moment_μB_per_formula_unit": 0.17, "magnetisation_T": 0.027, "site_moments_μB": {"Ni1": 0.19}, "spin_polarisation_at_fermi_level_percent": 16, "list_of_orders": [{"order": "spins opposed in all of the Ni1–Ni1 pairs at 10.02 Å", "energy_meV_per_magnetic_atom": -0.4}, {"order": "parallel spins", "energy_meV_per_magnetic_atom": 0}, {"order": "no moments", "energy_meV_per_magnetic_atom": 5.9}]}, "structure": {"origin_choice": 2, "cell": {"a": 3.835, "c": 10.016}, "sites": [["Zr", "2c", 0.25, 0.25, 0.2599], ["Ni", "2a", 0.75, 0.25, 0], ["Ni", "2c", 0.25, 0.25, 0.6396], ["Ga", "2b", 0.75, 0.25, 0.5], ["Ga", "2c", 0.25, 0.25, 0.8652]], "relaxed_in": "r²SCAN", "starting_structure": "a calculated one from the Alexandria database"}, "ground_state": {"method": "r²SCAN", "program": "dft", "energy_above_hull_meV_per_atom": 89}, "notes_on_the_results": {"notes": ["By their coarse meshes of k-points, the list's energies can be several meV off.", "The magnetic order is undecided, since the lowest states are too close to rank with confidence. The values are for one of them. DFT often gives a metal weak moments that the real one lacks, so this one's may not be real.", "No state is clearly lower than this one, of those found from ten collinear starts. The list's distances and energies, per magnetic atom, are from rougher runs with fewer k-points, on the structure relaxed from parallel spins. With the full k-points, and relaxed only where that promised a gain, the best other state lies 0.2 meV per magnetic atom lower. That is so slight that parallel spins are shown by convention. One rougher run, whose opposed spins are slight within the atomic spheres, ended 3.3 meV per magnetic atom above parallel spins, and isn't counted among the other states. The atoms that count as magnetic here are half of the Ni."]}}